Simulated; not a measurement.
{"material": "amorphous Ti₀.₇Sr₀.₃O₁.₂₄N₀.₃₁ on 4H-SiC", "family": "amorphous insulators on GaN and silicon carbide", "design": {"channel": "4H-SiC", "host": "Ti", "guest": "Sr", "share": 0.3, "nitrogen": 0.2}, "what": "one periodic stack of amorphous Ti₀.₇Sr₀.₃O₁.₂₄N₀.₃₁ and 4H-SiC(0001), with two interfaces", "formula": "Sr12Ti28C120H24N14O59Si120", "method": "Quenched from the melt with the learned potential PET-MAD, and partly relaxed in r²SCAN with the channel's inner planes held. The barriers use this stack's line-up, HSE06 edges for the channel, and dielectric-dependent PBE0 edges for the vibrating glass. The channel is two mirrored halves, whose backs are capped with hydrogen and face each other across a gap.", "check_against_measurements": {"summary": "Barriers for holes were compared with 18 photoemission values from three groups, mostly of simple oxides on GaN. A change of insulator within one group's values was 0.63 eV off, against 1.03 eV for predicting no change, but among the metal oxides alone it was hardly better than predicting no change. Barriers for electrons failed the same check (1.6 eV off, no better than no change), and oxynitrides, the interface's own dipole and the other properties are unchecked.", "properties": {"barrier for holes": {"bar": "missed, with an error in a change of 0.63 eV, where 0.5 was allowed and predicting no change gives 1.03", "least_change_taken_as_resolved": "0.65 eV"}}, "failed": {"barrier for electrons": "an error in a change of 1.63 eV, against a bar of 0.50 and 1.60 for predicting no change"}}, "known_limit": "Against 12 measured cases on GaN and SiC, ten of this method's conduction edges were within about 0.8 eV, as often high as low. MgO's was about 3 eV too low, and that of an oxide of Al and Ti 1.5 eV too high. So a change in the barrier for electrons between insulators was no better than predicting none.", "caveats": ["By our own rule, a cell is partly crystallised if its cations' strongest Bragg peak is over half a perfect crystal's. Glassy ones have 0.15 to 0.4 of it, and some lie between.", "The hybrid's gaps of these glasses can miss those of real films by about 2 eV either way. Silica's is 9.9 eV against a measured 8.9 (Afanas'ev and Stesmans, 2000), and MgO's barriers on GaN are 2.3 eV for holes and 0.1 for electrons, against a measured 1.2 and 2.8 (Supardan and colleagues, 2019)."], "quench_ps": 13.8, "partly_crystallised": false, "strongest_bragg_peak_of_the_cations": 0.214, "barriers_ev": {"electrons": 0.131, "holes": 0.99}, "r2scan_gap_at_one_k_point_ev": 1.631, "largest_force_left_ev_angstrom": 0.284, "structure_from_learned_potential": {"lattice_angstrom": [[9.228, 5.328, 0.0], [-9.228, 5.328, 0.0], [0.0, 0.0, 46.025]], "sites_fractional": [["Si", 0.001, 0.4963, 0.5971], ["Si", 0.1666, 0.8324, 0.597], ["Si", 0.9989, 0.9954, 0.5962], ["Si", 0.1641, 0.3332, 0.5962], ["Si", 0.3303, 0.6719, 0.5955], ["Si", 0.3286, 0.1702, 0.5933], ["Si", 0.5021, 0.5, 0.5862], ["Si", 0.6612, 0.8287, 0.597], ["Si", 0.497, 0.0123, 0.5969], ["Si", 0.6666, 0.334, 0.5952], ["Si", 0.8394, 0.6687, 0.597], ["Si", 0.8397, 0.1672, 0.5956], ["C", 0.1639, 0.6657, 0.5818], ["C", 0.3299, 0.0027, 0.5819], ["C", 0.162, 0.1669, 0.5817], ["C", 0.3344, 0.5027, 0.5824], ["C", 0.4985, 0.84, 0.5833], ["C", 0.4997, 0.332, 0.5799], ["C", 0.6708, 0.6672, 0.582], ["C", 0.8308, 0.9947, 0.5826], ["C", 0.6692, 0.1687, 0.5824], ["C", 0.8344, 0.5004, 0.583], ["C", 0.001, 0.8319, 0.5816], ["C", 0.0021, 0.3343, 0.5811], ["Si", 0.1657, 0.6667, 0.541], ["Si", 0.3322, 0.9996, 0.5409], ["Si", 0.1646, 0.166, 0.5407], ["Si", 0.3324, 0.5004, 0.5401], ["Si", 0.4999, 0.8358, 0.5415], ["Si", 0.5002, 0.3324, 0.5391], ["Si", 0.6688, 0.6679, 0.5401], ["Si", 0.8327, 0.999, 0.5414], ["Si", 0.6674, 0.1667, 0.5411], ["Si", 0.8344, 0.5004, 0.5414], ["Si", 0.0003, 0.8328, 0.541], ["Si", 0.0002, 0.3334, 0.5407], ["C", 0.1667, 0.5, 0.5272], ["C", 0.3333, 0.8333, 0.5272], ["C", 0.1667, 1.0, 0.5272], ["C", 0.3333, 0.3333, 0.5272], ["C", 0.5, 0.6667, 0.5272], ["C", 0.5, 0.1667, 0.5272], ["C", 0.6667, 0.5, 0.5272], ["C", 0.8333, 0.8333, 0.5272], ["C", 0.6667, 1.0, 0.5272], ["C", 0.8333, 0.3333, 0.5272], ["C", 0.0, 0.6667, 0.5272], ["C", 0.0, 0.1667, 0.5272], ["Si", 0.1667, 0.5, 0.486], ["Si", 0.3333, 0.8333, 0.486], ["Si", 0.1667, 1.0, 0.486], ["Si", 0.3333, 0.3333, 0.486], ["Si", 0.5, 0.6667, 0.486], ["Si", 0.5, 0.1667, 0.486], ["Si", 0.6667, 0.5, 0.486], ["Si", 0.8333, 0.8333, 0.486], ["Si", 0.6667, 1.0, 0.486], ["Si", 0.8333, 0.3333, 0.486], ["Si", 0.0, 0.6667, 0.486], ["Si", 0.0, 0.1667, 0.486], ["C", 0.1667, 0.6667, 0.4723], ["C", 0.3333, 0.0, 0.4723], ["C", 0.1667, 0.1667, 0.4723], ["C", 0.3333, 0.5, 0.4723], ["C", 0.5, 0.8333, 0.4723], ["C", 0.5, 0.3333, 0.4723], ["C", 0.6667, 0.6667, 0.4723], ["C", 0.8333, 0.0, 0.4723], ["C", 0.6667, 0.1667, 0.4723], ["C", 0.8333, 0.5, 0.4723], ["C", 0.0, 0.8333, 0.4723], ["C", 0.0, 0.3333, 0.4723], ["Si", 0.1667, 0.6667, 0.4313], ["Si", 0.3333, 0.0, 0.4313], ["Si", 0.1667, 0.1667, 0.4313], ["Si", 0.3333, 0.5, 0.4313], ["Si", 0.5, 0.8333, 0.4313], ["Si", 0.5, 0.3333, 0.4313], ["Si", 0.6667, 0.6667, 0.4313], ["Si", 0.8333, 0.0, 0.4313], ["Si", 0.6667, 0.1667, 0.4313], ["Si", 0.8333, 0.5, 0.4313], ["Si", 0.0, 0.8333, 0.4313], ["Si", 0.0, 0.3333, 0.4313], ["C", 1.0, 0.5, 0.4177], ["C", 0.1667, 0.8333, 0.4177], ["C", 0.0, 0.0, 0.4177], ["C", 0.1667, 0.3333, 0.4177], ["C", 0.3333, 0.6667, 0.4177], ["C", 0.3333, 0.1667, 0.4177], ["C", 0.5, 0.5, 0.4177], ["C", 0.6667, 0.8333, 0.4177], ["C", 0.5, 1.0, 0.4177], ["C", 0.6667, 0.3333, 0.4177], ["C", 0.8333, 0.6667, 0.4177], ["C", 0.8333, 0.1667, 0.4177], ["Si", 1.0, 0.5, 0.3766], ["Si", 0.1667, 0.8333, 0.3766], ["Si", 0.0, 0.0, 0.3766], ["Si", 0.1667, 0.3333, 0.3766], ["Si", 0.3333, 0.6667, 0.3766], ["Si", 0.3333, 0.1667, 0.3766], ["Si", 0.5, 0.5, 0.3766], ["Si", 0.6667, 0.8333, 0.3766], ["Si", 0.5, 1.0, 0.3766], ["Si", 0.6667, 0.3333, 0.3766], ["Si", 0.8333, 0.6667, 0.3766], ["Si", 0.8333, 0.1667, 0.3766], ["C", 0.1667, 0.6667, 0.3629], ["C", 0.3333, 0.0, 0.3629], ["C", 0.1667, 0.1667, 0.3629], ["C", 0.3333, 0.5, 0.3629], ["C", 0.5, 0.8333, 0.3629], ["C", 0.5, 0.3333, 0.3629], ["C", 0.6667, 0.6667, 0.3629], ["C", 0.8333, 0.0, 0.3629], ["C", 0.6667, 0.1667, 0.3629], ["C", 0.8333, 0.5, 0.3629], ["C", 0.0, 0.8333, 0.3629], ["C", 0.0, 0.3333, 0.3629], ["H", 0.1667, 0.6667, 0.3396], ["H", 0.3333, 0.0, 0.3396], ["H", 0.1667, 0.1667, 0.3396], ["H", 0.3333, 0.5, 0.3396], ["H", 0.5, 0.8333, 0.3396], ["H", 0.5, 0.3333, 0.3396], ["H", 0.6667, 0.6667, 0.3396], ["H", 0.8333, 0.0, 0.3396], ["H", 0.6667, 0.1667, 0.3396], ["H", 0.8333, 0.5, 0.3396], ["H", 0.0, 0.8333, 0.3396], ["H", 0.0, 0.3333, 0.3396], ["Si", 0.0042, 0.5019, 0.9995], ["Si", 0.1675, 0.8365, 0.0004], ["Si", 0.993, 0.9964, 0.0004], ["Si", 0.167, 0.3422, 0.999], ["Si", 0.3342, 0.6722, 0.0002], ["Si", 0.3278, 0.1663, 0.0004], ["Si", 0.5007, 0.5076, 0.0016], ["Si", 0.6667, 0.8362, 0.9994], ["Si", 0.4986, 0.0034, 0.9987], ["Si", 0.6677, 0.3337, 0.9998], ["Si", 0.8339, 0.6706, 0.0001], ["Si", 0.8381, 0.1694, 0.9984], ["C", 0.1673, 0.6696, 0.014], ["C", 0.3335, 0.0039, 0.0139], ["C", 0.1622, 0.1688, 0.0123], ["C", 0.3338, 0.5049, 0.014], ["C", 0.5014, 0.8379, 0.0132], ["C", 0.4987, 0.3353, 0.0128], ["C", 0.6679, 0.6709, 0.0141], ["C", 0.8309, 0.0004, 0.0139], ["C", 0.6675, 0.1678, 0.0126], ["C", 0.8342, 0.5019, 0.0129], ["C", 0.0005, 0.8347, 0.014], ["C", 0.001, 0.3361, 0.014], ["Si", 0.1667, 0.6669, 0.0547], ["Si", 0.3336, 0.0007, 0.0547], ["Si", 0.1654, 0.167, 0.0542], ["Si", 0.333, 0.5009, 0.0549], ["Si", 0.5006, 0.8345, 0.0544], ["Si", 0.4999, 0.3334, 0.0545], ["Si", 0.6671, 0.6678, 0.0549], ["Si", 0.8326, 0.0, 0.0546], ["Si", 0.667, 0.1667, 0.0541], ["Si", 0.8337, 0.5001, 0.0543], ["Si", 0.0, 0.8333, 0.0548], ["Si", 0.0002, 0.3337, 0.0545], ["C", 0.1667, 0.5, 0.0683], ["C", 0.3333, 0.8333, 0.0683], ["C", 0.1667, 1.0, 0.0683], ["C", 0.3333, 0.3333, 0.0683], ["C", 0.5, 0.6667, 0.0683], ["C", 0.5, 0.1667, 0.0683], ["C", 0.6667, 0.5, 0.0683], ["C", 0.8333, 0.8333, 0.0683], ["C", 0.6667, 1.0, 0.0683], ["C", 0.8333, 0.3333, 0.0683], ["C", 0.0, 0.6667, 0.0683], ["C", 0.0, 0.1667, 0.0683], ["Si", 0.1667, 0.5, 0.1094], ["Si", 0.3333, 0.8333, 0.1094], ["Si", 0.1667, 1.0, 0.1094], ["Si", 0.3333, 0.3333, 0.1094], ["Si", 0.5, 0.6667, 0.1094], ["Si", 0.5, 0.1667, 0.1094], ["Si", 0.6667, 0.5, 0.1094], ["Si", 0.8333, 0.8333, 0.1094], ["Si", 0.6667, 1.0, 0.1094], ["Si", 0.8333, 0.3333, 0.1094], ["Si", 0.0, 0.6667, 0.1094], ["Si", 0.0, 0.1667, 0.1094], ["C", 0.1667, 0.6667, 0.1231], ["C", 0.3333, 0.0, 0.1231], ["C", 0.1667, 0.1667, 0.1231], ["C", 0.3333, 0.5, 0.1231], ["C", 0.5, 0.8333, 0.1231], ["C", 0.5, 0.3333, 0.1231], ["C", 0.6667, 0.6667, 0.1231], ["C", 0.8333, 0.0, 0.1231], ["C", 0.6667, 0.1667, 0.1231], ["C", 0.8333, 0.5, 0.1231], ["C", 0.0, 0.8333, 0.1231], ["C", 0.0, 0.3333, 0.1231], ["Si", 0.1667, 0.6667, 0.1641], ["Si", 0.3333, 0.0, 0.1641], ["Si", 0.1667, 0.1667, 0.1641], ["Si", 0.3333, 0.5, 0.1641], ["Si", 0.5, 0.8333, 0.1641], ["Si", 0.5, 0.3333, 0.1641], ["Si", 0.6667, 0.6667, 0.1641], ["Si", 0.8333, 0.0, 0.1641], ["Si", 0.6667, 0.1667, 0.1641], ["Si", 0.8333, 0.5, 0.1641], ["Si", 0.0, 0.8333, 0.1641], ["Si", 0.0, 0.3333, 0.1641], ["C", 1.0, 0.5, 0.1777], ["C", 0.1667, 0.8333, 0.1777], ["C", 0.0, 0.0, 0.1777], ["C", 0.1667, 0.3333, 0.1777], ["C", 0.3333, 0.6667, 0.1777], ["C", 0.3333, 0.1667, 0.1777], ["C", 0.5, 0.5, 0.1777], ["C", 0.6667, 0.8333, 0.1777], ["C", 0.5, 1.0, 0.1777], ["C", 0.6667, 0.3333, 0.1777], ["C", 0.8333, 0.6667, 0.1777], ["C", 0.8333, 0.1667, 0.1777], ["Si", 1.0, 0.5, 0.2188], ["Si", 0.1667, 0.8333, 0.2188], ["Si", 0.0, 0.0, 0.2188], ["Si", 0.1667, 0.3333, 0.2188], ["Si", 0.3333, 0.6667, 0.2188], ["Si", 0.3333, 0.1667, 0.2188], ["Si", 0.5, 0.5, 0.2188], ["Si", 0.6667, 0.8333, 0.2188], ["Si", 0.5, 1.0, 0.2188], ["Si", 0.6667, 0.3333, 0.2188], ["Si", 0.8333, 0.6667, 0.2188], ["Si", 0.8333, 0.1667, 0.2188], ["C", 0.1667, 0.6667, 0.2325], ["C", 0.3333, 0.0, 0.2325], ["C", 0.1667, 0.1667, 0.2325], ["C", 0.3333, 0.5, 0.2325], ["C", 0.5, 0.8333, 0.2325], ["C", 0.5, 0.3333, 0.2325], ["C", 0.6667, 0.6667, 0.2325], ["C", 0.8333, 0.0, 0.2325], ["C", 0.6667, 0.1667, 0.2325], ["C", 0.8333, 0.5, 0.2325], ["C", 0.0, 0.8333, 0.2325], ["C", 0.0, 0.3333, 0.2325], ["H", 0.1667, 0.6667, 0.2558], ["H", 0.3333, 0.0, 0.2558], ["H", 0.1667, 0.1667, 0.2558], ["H", 0.3333, 0.5, 0.2558], ["H", 0.5, 0.8333, 0.2558], ["H", 0.5, 0.3333, 0.2558], ["H", 0.6667, 0.6667, 0.2558], ["H", 0.8333, 0.0, 0.2558], ["H", 0.6667, 0.1667, 0.2558], ["H", 0.8333, 0.5, 0.2558], ["H", 0.0, 0.8333, 0.2558], ["H", 0.0, 0.3333, 0.2558], ["O", 0.8618, 0.1698, 0.6301], ["N", 0.7205, 0.9766, 0.7899], ["O", 0.3328, 0.3987, 0.771], ["O", 0.3195, 0.666, 0.6306], ["O", 0.6466, 0.2351, 0.8834], ["N", 0.179, 0.6972, 0.9134], ["Ti", 0.8627, 0.1097, 0.7087], ["Ti", 0.0247, 0.7125, 0.8984], ["N", 0.716, 0.1223, 0.7336], ["Ti", 0.0198, 0.8356, 0.6535], ["O", 0.5504, 0.3899, 0.6791], ["N", 0.8352, 0.675, 0.9625], ["Sr", 0.0916, 0.1638, 0.9308], ["O", 0.4461, 0.9748, 0.8418], ["N", 0.3392, 0.6838, 0.9627], ["N", 0.0787, 0.224, 0.6909], ["O", 0.9425, 0.087, 0.7437], ["Ti", 0.8276, 0.9277, 0.8149], ["O", 0.0048, 0.274, 0.7904], ["Ti", 0.8342, 0.1371, 0.7681], ["Ti", 0.2173, 0.6992, 0.6624], ["O", 0.8392, 0.0758, 0.846], ["O", 0.1723, 0.3439, 0.6313], ["Sr", 0.9203, 0.8288, 0.7413], ["Ti", 0.6639, 0.4108, 0.892], ["Ti", 0.5242, 0.4445, 0.7171], ["O", 0.6631, 0.7019, 0.9127], ["Ti", 0.2082, 0.1568, 0.8284], ["O", 0.6375, 0.7951, 0.6312], ["N", 0.0059, 0.5015, 0.9622], ["Sr", 0.5241, 0.7917, 0.7296], ["O", 0.6664, 0.8234, 0.9633], ["O", 0.3104, 0.3009, 0.7199], ["O", 0.361, 0.8176, 0.7654], ["O", 0.3519, 0.1851, 0.8558], ["O", 0.0314, 0.0162, 0.8157], ["N", 0.1426, 0.4986, 0.6832], ["O", 0.3339, 0.108, 0.6822], ["O", 0.1059, 0.1353, 0.8725], ["Ti", 0.4977, 0.6976, 0.9346], ["Ti", 0.5041, 0.1533, 0.8528], ["Sr", 0.6409, 0.4797, 0.7953], ["O", 0.3745, 0.7975, 0.6831], ["O", 0.8512, 0.1666, 0.9642], ["O", 0.4886, 0.0496, 0.6321], ["Ti", 0.3176, 0.8247, 0.9427], ["O", 0.3177, 0.1582, 0.7965], ["Sr", 0.3201, 0.3937, 0.8769], ["O", 0.7491, 0.9263, 0.6991], ["N", 0.8463, 0.5281, 0.9074], ["O", 0.6094, 0.258, 0.8236], ["O", 0.8726, 0.5589, 0.8199], ["O", 0.0008, 0.4817, 0.6322], ["Ti", 0.213, 0.4195, 0.7119], ["Ti", 0.1834, 0.7109, 0.7778], ["O", 0.064, 0.7477, 0.8603], ["Ti", 0.0208, 0.312, 0.6604], ["Ti", 0.9607, 0.7448, 0.8242], ["O", 0.1846, 0.8474, 0.9653], ["Sr", 0.4422, 0.5532, 0.6534], ["O", 0.4167, 0.549, 0.7048], ["O", 0.0652, 0.697, 0.7472], ["O", 0.4908, 0.3533, 0.9125], ["N", 0.1681, 0.8267, 0.6343], ["O", 0.0088, 0.9779, 0.6312], ["O", 0.8471, 0.9996, 0.9097], ["Sr", 0.8147, 0.4696, 0.666], ["O", 0.657, 0.606, 0.7341], ["Ti", 0.3311, 0.2251, 0.7581], ["O", 0.3523, 0.5417, 0.9179], ["Ti", 0.1797, 0.106, 0.7018], ["O", 0.1484, 0.4884, 0.7421], ["N", 0.5262, 0.2969, 0.7472], ["O", 0.4851, 0.9974, 0.9632], ["Ti", 0.4637, 0.2006, 0.6538], ["O", 0.9866, 0.8524, 0.913], ["Sr", 0.688, 0.0934, 0.9266], ["O", 0.5006, 0.51, 0.9655], ["O", 0.048, 0.6862, 0.6832], ["O", 0.2308, 0.339, 0.8258], ["O", 0.6409, 0.3312, 0.63], ["O", 0.8281, 0.7653, 0.7963], ["Ti", 0.1898, 0.4105, 0.7912], ["O", 0.0324, 0.9287, 0.6895], ["Ti", 0.1573, 0.5009, 0.9347], ["Ti", 0.8476, 0.5106, 0.949], ["O", 0.0777, 0.3714, 0.9075], ["O", 0.6273, 0.4994, 0.8624], ["O", 0.1918, 0.5742, 0.8044], ["O", 0.8521, 0.6791, 0.633], ["O", 0.1901, 0.0514, 0.7396], ["Ti", 0.9143, 0.0087, 0.8728], ["O", 0.4875, 0.6592, 0.8584], ["O", 0.3427, 0.2071, 0.6285], ["O", 0.3286, 0.1806, 0.9641], ["O", 0.1325, 0.8101, 0.803], ["N", 0.8209, 0.8175, 0.8522], ["Ti", 0.7118, 0.2936, 0.741], ["O", 0.1743, 0.3648, 0.9638], ["N", 0.8504, 0.4486, 0.7194], ["O", 0.9712, 0.9726, 0.965], ["N", 0.6626, 0.3408, 0.9614], ["Sr", 0.5022, 0.0454, 0.7895], ["Ti", 0.4933, 0.3435, 0.9514], ["Ti", 0.8407, 0.8255, 0.9388], ["O", 0.7716, 0.29, 0.7779], ["Sr", 0.6386, 0.9812, 0.6594], ["O", 0.4811, 0.8406, 0.9168], ["Ti", 0.6522, 0.6839, 0.8715], ["Sr", 0.869, 0.3251, 0.829], ["O", 0.8415, 0.2329, 0.6799], ["Ti", 0.0409, 0.5678, 0.7173], ["Sr", 0.3074, 0.74, 0.8605]]}, "structure_after_r2scan": {"lattice_angstrom": [[9.228, 5.328, 0.0], [-9.228, 5.328, 0.0], [0.0, 0.0, 46.025]], "sites_fractional": [["Si", 0.0088, 0.5026, 0.5971], ["Si", 0.1677, 0.8316, 0.5971], ["Si", 0.9995, 0.9998, 0.5956], ["Si", 0.1637, 0.3298, 0.5952], ["Si", 0.3338, 0.6678, 0.5957], ["Si", 0.33, 0.1689, 0.5938], ["Si", 0.5003, 0.4999, 0.5863], ["Si", 0.6656, 0.839, 0.5971], ["Si", 0.5001, 0.0089, 0.5961], ["Si", 0.6684, 0.3337, 0.5946], ["Si", 0.8359, 0.6658, 0.597], ["Si", 0.8395, 0.1728, 0.5966], ["C", 0.1698, 0.6685, 0.5817], ["C", 0.332, 0.0022, 0.5821], ["C", 0.1646, 0.1656, 0.581], ["C", 0.3327, 0.4994, 0.5815], ["C", 0.4993, 0.8381, 0.5829], ["C", 0.5007, 0.3332, 0.5803], ["C", 0.6686, 0.6691, 0.583], ["C", 0.8338, 0.0016, 0.5825], ["C", 0.6695, 0.1686, 0.5818], ["C", 0.8367, 0.501, 0.5831], ["C", 0.9994, 0.8323, 0.5823], ["C", 0.0032, 0.3367, 0.5812], ["Si", 0.1672, 0.6674, 0.5411], ["Si", 0.3322, 0.9993, 0.541], ["Si", 0.1652, 0.1655, 0.5405], ["Si", 0.332, 0.4996, 0.5398], ["Si", 0.4997, 0.8354, 0.5415], ["Si", 0.5, 0.3325, 0.5393], ["Si", 0.6681, 0.668, 0.5403], ["Si", 0.8333, 0.0007, 0.5414], ["Si", 0.6678, 0.1667, 0.541], ["Si", 0.8351, 0.5004, 0.5415], ["Si", 0.0003, 0.8326, 0.5413], ["Si", 0.0001, 0.3336, 0.5409], ["C", 0.1667, 0.5, 0.5272], ["C", 0.3333, 0.8333, 0.5272], ["C", 0.1667, 1.0, 0.5272], ["C", 0.3333, 0.3333, 0.5272], ["C", 0.5, 0.6667, 0.5272], ["C", 0.5, 0.1667, 0.5272], ["C", 0.6667, 0.5, 0.5272], ["C", 0.8333, 0.8333, 0.5272], ["C", 0.6667, 1.0, 0.5272], ["C", 0.8333, 0.3333, 0.5272], ["C", 0.0, 0.6667, 0.5272], ["C", 0.0, 0.1667, 0.5272], ["Si", 0.1667, 0.5, 0.486], ["Si", 0.3333, 0.8333, 0.486], ["Si", 0.1667, 1.0, 0.486], ["Si", 0.3333, 0.3333, 0.486], ["Si", 0.5, 0.6667, 0.486], ["Si", 0.5, 0.1667, 0.486], ["Si", 0.6667, 0.5, 0.486], ["Si", 0.8333, 0.8333, 0.486], ["Si", 0.6667, 1.0, 0.486], ["Si", 0.8333, 0.3333, 0.486], ["Si", 0.0, 0.6667, 0.486], ["Si", 0.0, 0.1667, 0.486], ["C", 0.1667, 0.6667, 0.4723], ["C", 0.3333, 0.0, 0.4723], ["C", 0.1667, 0.1667, 0.4723], ["C", 0.3333, 0.5, 0.4723], ["C", 0.5, 0.8333, 0.4723], ["C", 0.5, 0.3333, 0.4723], ["C", 0.6667, 0.6667, 0.4723], ["C", 0.8333, 0.0, 0.4723], ["C", 0.6667, 0.1667, 0.4723], ["C", 0.8333, 0.5, 0.4723], ["C", 0.0, 0.8333, 0.4723], ["C", 0.0, 0.3333, 0.4723], ["Si", 0.1667, 0.6667, 0.4313], ["Si", 0.3333, 0.0, 0.4313], ["Si", 0.1667, 0.1667, 0.4313], ["Si", 0.3333, 0.5, 0.4313], ["Si", 0.5, 0.8333, 0.4313], ["Si", 0.5, 0.3333, 0.4313], ["Si", 0.6667, 0.6667, 0.4313], ["Si", 0.8333, 0.0, 0.4313], ["Si", 0.6667, 0.1667, 0.4313], ["Si", 0.8333, 0.5, 0.4313], ["Si", 0.0, 0.8333, 0.4313], ["Si", 0.0, 0.3333, 0.4313], ["C", 1.0, 0.5, 0.4177], ["C", 0.1667, 0.8333, 0.4177], ["C", 0.0, 0.0, 0.4177], ["C", 0.1667, 0.3333, 0.4177], ["C", 0.3333, 0.6667, 0.4177], ["C", 0.3333, 0.1667, 0.4177], ["C", 0.5, 0.5, 0.4177], ["C", 0.6667, 0.8333, 0.4177], ["C", 0.5, 1.0, 0.4177], ["C", 0.6667, 0.3333, 0.4177], ["C", 0.8333, 0.6667, 0.4177], ["C", 0.8333, 0.1667, 0.4177], ["Si", 1.0, 0.5, 0.3766], ["Si", 0.1667, 0.8333, 0.3766], ["Si", 0.0, 0.0, 0.3766], ["Si", 0.1667, 0.3333, 0.3766], ["Si", 0.3333, 0.6667, 0.3766], ["Si", 0.3333, 0.1667, 0.3766], ["Si", 0.5, 0.5, 0.3766], ["Si", 0.6667, 0.8333, 0.3766], ["Si", 0.5, 1.0, 0.3766], ["Si", 0.6667, 0.3333, 0.3766], ["Si", 0.8333, 0.6667, 0.3766], ["Si", 0.8333, 0.1667, 0.3766], ["C", 0.1667, 0.6667, 0.3629], ["C", 0.3333, 0.0, 0.3629], ["C", 0.1667, 0.1667, 0.3629], ["C", 0.3333, 0.5, 0.3629], ["C", 0.5, 0.8333, 0.3629], ["C", 0.5, 0.3333, 0.3629], ["C", 0.6667, 0.6667, 0.3629], ["C", 0.8333, 0.0, 0.3629], ["C", 0.6667, 0.1667, 0.3629], ["C", 0.8333, 0.5, 0.3629], ["C", 0.0, 0.8333, 0.3629], ["C", 0.0, 0.3333, 0.3629], ["H", 0.1667, 0.6667, 0.3396], ["H", 0.3333, 0.0, 0.3396], ["H", 0.1667, 0.1667, 0.3396], ["H", 0.3333, 0.5, 0.3396], ["H", 0.5, 0.8333, 0.3396], ["H", 0.5, 0.3333, 0.3396], ["H", 0.6667, 0.6667, 0.3396], ["H", 0.8333, 0.0, 0.3396], ["H", 0.6667, 0.1667, 0.3396], ["H", 0.8333, 0.5, 0.3396], ["H", 0.0, 0.8333, 0.3396], ["H", 0.0, 0.3333, 0.3396], ["Si", 0.0021, 0.4992, 0.0006], ["Si", 0.1674, 0.8337, 0.0008], ["Si", 0.9917, 0.9918, 0.0001], ["Si", 0.1661, 0.3404, 0.9998], ["Si", 0.3329, 0.6679, 0.0008], ["Si", 0.3269, 0.1637, 0.0005], ["Si", 0.499, 0.5046, 0.0014], ["Si", 0.666, 0.8329, 0.999], ["Si", 0.4977, 0.9999, 0.9991], ["Si", 0.6656, 0.3303, 0.0003], ["Si", 0.8332, 0.6676, 0.0003], ["Si", 0.8381, 0.1667, 0.9987], ["C", 0.1667, 0.6671, 0.0144], ["C", 0.3332, 0.0019, 0.014], ["C", 0.1607, 0.1657, 0.012], ["C", 0.3336, 0.502, 0.0145], ["C", 0.5008, 0.8349, 0.0132], ["C", 0.4974, 0.3332, 0.013], ["C", 0.6667, 0.668, 0.0138], ["C", 0.8304, 0.9974, 0.0137], ["C", 0.6671, 0.1651, 0.0125], ["C", 0.8323, 0.4992, 0.0134], ["C", 0.0001, 0.8319, 0.0141], ["C", 0.9998, 0.3335, 0.0144], ["Si", 0.1667, 0.6665, 0.0549], ["Si", 0.3335, 0.0004, 0.0547], ["Si", 0.1648, 0.1661, 0.0541], ["Si", 0.3331, 0.5005, 0.055], ["Si", 0.5006, 0.8339, 0.0543], ["Si", 0.4996, 0.3331, 0.0546], ["Si", 0.6668, 0.6673, 0.0548], ["Si", 0.8324, 0.9993, 0.0544], ["Si", 0.6669, 0.1661, 0.0541], ["Si", 0.8333, 0.4997, 0.0546], ["Si", 0.9999, 0.8329, 0.0548], ["Si", 0.9999, 0.3332, 0.0547], ["C", 0.1667, 0.5, 0.0683], ["C", 0.3333, 0.8333, 0.0683], ["C", 0.1667, 1.0, 0.0683], ["C", 0.3333, 0.3333, 0.0683], ["C", 0.5, 0.6667, 0.0683], ["C", 0.5, 0.1667, 0.0683], ["C", 0.6667, 0.5, 0.0683], ["C", 0.8333, 0.8333, 0.0683], ["C", 0.6667, 1.0, 0.0683], ["C", 0.8333, 0.3333, 0.0683], ["C", 0.0, 0.6667, 0.0683], ["C", 0.0, 0.1667, 0.0683], ["Si", 0.1667, 0.5, 0.1094], ["Si", 0.3333, 0.8333, 0.1094], ["Si", 0.1667, 1.0, 0.1094], ["Si", 0.3333, 0.3333, 0.1094], ["Si", 0.5, 0.6667, 0.1094], ["Si", 0.5, 0.1667, 0.1094], ["Si", 0.6667, 0.5, 0.1094], ["Si", 0.8333, 0.8333, 0.1094], ["Si", 0.6667, 1.0, 0.1094], ["Si", 0.8333, 0.3333, 0.1094], ["Si", 0.0, 0.6667, 0.1094], ["Si", 0.0, 0.1667, 0.1094], ["C", 0.1667, 0.6667, 0.1231], ["C", 0.3333, 0.0, 0.1231], ["C", 0.1667, 0.1667, 0.1231], ["C", 0.3333, 0.5, 0.1231], ["C", 0.5, 0.8333, 0.1231], ["C", 0.5, 0.3333, 0.1231], ["C", 0.6667, 0.6667, 0.1231], ["C", 0.8333, 0.0, 0.1231], ["C", 0.6667, 0.1667, 0.1231], ["C", 0.8333, 0.5, 0.1231], ["C", 0.0, 0.8333, 0.1231], ["C", 0.0, 0.3333, 0.1231], ["Si", 0.1667, 0.6667, 0.1641], ["Si", 0.3333, 0.0, 0.1641], ["Si", 0.1667, 0.1667, 0.1641], ["Si", 0.3333, 0.5, 0.1641], ["Si", 0.5, 0.8333, 0.1641], ["Si", 0.5, 0.3333, 0.1641], ["Si", 0.6667, 0.6667, 0.1641], ["Si", 0.8333, 0.0, 0.1641], ["Si", 0.6667, 0.1667, 0.1641], ["Si", 0.8333, 0.5, 0.1641], ["Si", 0.0, 0.8333, 0.1641], ["Si", 0.0, 0.3333, 0.1641], ["C", 1.0, 0.5, 0.1777], ["C", 0.1667, 0.8333, 0.1777], ["C", 0.0, 0.0, 0.1777], ["C", 0.1667, 0.3333, 0.1777], ["C", 0.3333, 0.6667, 0.1777], ["C", 0.3333, 0.1667, 0.1777], ["C", 0.5, 0.5, 0.1777], ["C", 0.6667, 0.8333, 0.1777], ["C", 0.5, 1.0, 0.1777], ["C", 0.6667, 0.3333, 0.1777], ["C", 0.8333, 0.6667, 0.1777], ["C", 0.8333, 0.1667, 0.1777], ["Si", 1.0, 0.5, 0.2188], ["Si", 0.1667, 0.8333, 0.2188], ["Si", 0.0, 0.0, 0.2188], ["Si", 0.1667, 0.3333, 0.2188], ["Si", 0.3333, 0.6667, 0.2188], ["Si", 0.3333, 0.1667, 0.2188], ["Si", 0.5, 0.5, 0.2188], ["Si", 0.6667, 0.8333, 0.2188], ["Si", 0.5, 1.0, 0.2188], ["Si", 0.6667, 0.3333, 0.2188], ["Si", 0.8333, 0.6667, 0.2188], ["Si", 0.8333, 0.1667, 0.2188], ["C", 0.1667, 0.6667, 0.2325], ["C", 0.3333, 0.0, 0.2325], ["C", 0.1667, 0.1667, 0.2325], ["C", 0.3333, 0.5, 0.2325], ["C", 0.5, 0.8333, 0.2325], ["C", 0.5, 0.3333, 0.2325], ["C", 0.6667, 0.6667, 0.2325], ["C", 0.8333, 0.0, 0.2325], ["C", 0.6667, 0.1667, 0.2325], ["C", 0.8333, 0.5, 0.2325], ["C", 0.0, 0.8333, 0.2325], ["C", 0.0, 0.3333, 0.2325], ["H", 0.1667, 0.6667, 0.2558], ["H", 0.3333, 0.0, 0.2558], ["H", 0.1667, 0.1667, 0.2558], ["H", 0.3333, 0.5, 0.2558], ["H", 0.5, 0.8333, 0.2558], ["H", 0.5, 0.3333, 0.2558], ["H", 0.6667, 0.6667, 0.2558], ["H", 0.8333, 0.0, 0.2558], ["H", 0.6667, 0.1667, 0.2558], ["H", 0.8333, 0.5, 0.2558], ["H", 0.0, 0.8333, 0.2558], ["H", 0.0, 0.3333, 0.2558], ["O", 0.8553, 0.1892, 0.6312], ["N", 0.7371, 0.9034, 0.7906], ["O", 0.3708, 0.3319, 0.7721], ["O", 0.3322, 0.6473, 0.6305], ["O", 0.655, 0.2036, 0.8853], ["N", 0.1703, 0.6877, 0.916], ["Ti", 0.8601, 0.0003, 0.7051], ["Ti", 0.0168, 0.6897, 0.8978], ["N", 0.7216, 0.0297, 0.731], ["Ti", 0.0105, 0.8392, 0.6493], ["O", 0.5768, 0.3504, 0.6815], ["N", 0.8317, 0.6672, 0.9625], ["Sr", 0.0726, 0.1649, 0.9337], ["O", 0.4784, 0.934, 0.8459], ["N", 0.3355, 0.6728, 0.9631], ["N", 0.1092, 0.1648, 0.6898], ["O", 0.9268, 0.9658, 0.7401], ["Ti", 0.8609, 0.8845, 0.8185], ["O", 0.0296, 0.172, 0.7849], ["Ti", 0.8457, 0.0479, 0.7654], ["Ti", 0.2081, 0.6368, 0.6636], ["O", 0.8999, 0.0476, 0.8435], ["O", 0.1641, 0.319, 0.63], ["Sr", 0.9638, 0.753, 0.7412], ["Ti", 0.6647, 0.3786, 0.8916], ["Ti", 0.544, 0.3894, 0.719], ["O", 0.6521, 0.6806, 0.9135], ["Ti", 0.2445, 0.092, 0.8262], ["O", 0.6548, 0.8314, 0.6316], ["N", 0.0003, 0.4961, 0.9634], ["Sr", 0.5757, 0.7235, 0.7389], ["O", 0.6659, 0.8187, 0.9627], ["O", 0.3314, 0.2397, 0.7208], ["O", 0.3889, 0.7275, 0.7685], ["O", 0.3717, 0.1367, 0.8564], ["O", 0.0684, 0.9329, 0.8271], ["N", 0.1436, 0.4292, 0.6832], ["O", 0.3604, 0.0656, 0.6808], ["O", 0.1176, 0.1119, 0.8843], ["Ti", 0.485, 0.6719, 0.9343], ["Ti", 0.5343, 0.1163, 0.8527], ["Sr", 0.6791, 0.4371, 0.7944], ["O", 0.3712, 0.7286, 0.683], ["O", 0.8541, 0.1635, 0.9644], ["O", 0.4973, 0.0413, 0.6315], ["Ti", 0.3178, 0.8165, 0.9439], ["O", 0.3425, 0.078, 0.7949], ["Sr", 0.3252, 0.3477, 0.8743], ["O", 0.7196, 0.8273, 0.6924], ["N", 0.8397, 0.5102, 0.9081], ["O", 0.6407, 0.2102, 0.8224], ["O", 0.9137, 0.5095, 0.8167], ["O", 0.0279, 0.5109, 0.632], ["Ti", 0.2373, 0.3581, 0.7097], ["Ti", 0.2083, 0.6295, 0.7801], ["O", 0.0716, 0.7058, 0.8605], ["Ti", 0.033, 0.2424, 0.6615], ["Ti", 0.0086, 0.6995, 0.821], ["O", 0.1845, 0.84, 0.9658], ["Sr", 0.5259, 0.6188, 0.6607], ["O", 0.4413, 0.4955, 0.7074], ["O", 0.0808, 0.6058, 0.7512], ["O", 0.495, 0.3352, 0.912], ["N", 0.1565, 0.821, 0.6344], ["O", 0.0052, 0.9943, 0.6313], ["O", 0.8432, 0.9818, 0.9094], ["Sr", 0.835, 0.4432, 0.6653], ["O", 0.6803, 0.5448, 0.7384], ["Ti", 0.3603, 0.1569, 0.7573], ["O", 0.3417, 0.5258, 0.9152], ["Ti", 0.2051, 0.0511, 0.7014], ["O", 0.1659, 0.3998, 0.742], ["N", 0.5514, 0.2292, 0.7459], ["O", 0.4836, 0.9899, 0.9635], ["Ti", 0.4744, 0.1884, 0.6521], ["O", 0.965, 0.8279, 0.9084], ["Sr", 0.6845, 0.0681, 0.9278], ["O", 0.4958, 0.505, 0.9649], ["O", 0.0649, 0.6232, 0.6907], ["O", 0.2423, 0.2617, 0.8237], ["O", 0.6452, 0.3293, 0.6295], ["O", 0.8811, 0.7266, 0.7963], ["Ti", 0.2059, 0.3259, 0.7873], ["O", 0.0347, 0.8787, 0.6885], ["Ti", 0.1469, 0.4944, 0.936], ["Ti", 0.8425, 0.5019, 0.9493], ["O", 0.0564, 0.3664, 0.9095], ["O", 0.6278, 0.4611, 0.8613], ["O", 0.1778, 0.4686, 0.8028], ["O", 0.8379, 0.6709, 0.6333], ["O", 0.2145, 0.985, 0.7382], ["Ti", 0.9382, 0.9723, 0.8773], ["O", 0.476, 0.611, 0.8582], ["O", 0.3435, 0.1953, 0.6293], ["O", 0.3285, 0.1773, 0.9643], ["O", 0.1895, 0.7531, 0.8046], ["N", 0.8019, 0.7777, 0.8531], ["Ti", 0.7261, 0.2091, 0.7393], ["O", 0.1743, 0.3675, 0.9648], ["N", 0.8591, 0.3659, 0.7178], ["O", 0.9671, 0.9602, 0.9647], ["N", 0.6598, 0.3373, 0.9621], ["Sr", 0.5189, 0.9622, 0.7935], ["Ti", 0.4913, 0.3374, 0.951], ["Ti", 0.8325, 0.8124, 0.9387], ["O", 0.7962, 0.2049, 0.775], ["Sr", 0.6044, 0.9625, 0.6681], ["O", 0.4712, 0.8218, 0.9168], ["Ti", 0.6417, 0.6436, 0.8723], ["Sr", 0.9077, 0.2751, 0.8235], ["O", 0.8555, 0.1397, 0.6818], ["Ti", 0.0518, 0.4852, 0.7187], ["Sr", 0.3211, 0.7105, 0.8698]]}, "definitions": "The barrier for holes is the channel's valence edge less the insulator's, and that for electrons is the insulator's conduction edge less the channel's. By our own rule, the glass's valence edge passes over one filled level for every 20 anions, which in oxides usually puts it 0.2 to 0.7 eV under the highest, and with nitrogen can put it further. Its conduction edge passes over up to as many empty levels that are spread over fewer than ten atoms.", "run_times": ["r²SCAN and HSE06 on the channel's crystal (8 atoms): 8 s on 16 vCPUs (Intel Xeon).", "melt, quench and vibrations of the glass with PET-MAD, 6 runs (102 atoms): 1,636 to 1,842 s each on 4 vCPUs (AMD EPYC).", "r²SCAN relaxation of the glass in the DFT code, 6 runs (102 atoms): 152 to 692 s each on 16 vCPUs (AMD EPYC, Intel Xeon).", "levels of the glass in the DFT code, once with HSE06 and twice with dielectric-dependent PBE0, 6 runs (102 atoms): 375 to 669 s each on 16 vCPUs (Intel Xeon).", "melt and quench of the insulator on the channel with PET-MAD, 10 runs (281 atoms): 1,233 to 2,043 s each on 16 vCPUs (AMD EPYC).", "r²SCAN relaxation of the stack in the DFT code, 10 runs (377 atoms): 285 to 644 s each on 16 vCPUs (AMD EPYC, Intel Xeon)."]}